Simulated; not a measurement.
{"series": "on hydroxylated α-Al₂O₃(0001), with 15.3 bridging OH per nm²: SnL₄ binds at O–H and loses L as HL", "what_changes": "the ligand L", "about": "These values are gathered from the members' own records, and the series may have further members that aren't given here. A pair of members is compared in the methods that have both. The methods disagree on it if two put it in opposite orders, each by more than any stated margin, and it's otherwise too close to tell if one is within that margin. Signs are counted likewise. A percentage is null where the mean size is within the margin. Agreement between methods doesn't show that they're right.", "quantities": [{"quantity": "the barrier from the lowest earlier minimum on the surface to the saddle, in eV", "methods_and_checks": ["Plane-wave PAW DFT on slabs in VASP 6.6.1, with no zero-point terms. A learned potential proposed the structures, r²SCAN+rVV10 converged them, and any other method is a single point on those. This sort of step missed our check against measurements. Against 4 measured apparent activation energies, of silanes with silica's OH and of water with Al–CH₃, with zero-point terms added, r²SCAN+rVV10 was off by 0.27 eV on average (31% of their mean size), and too low in 2. On the same structures the error was 0.26 eV (30%) in HSE06-D3(BJ), 0.28 eV (33%) in rev-vdW-DF2, 0.48 eV (56%) in RPBE. Of 5 differences over 0.3 eV between those cases, r²SCAN+rVV10 had the right sign in 3, and was off by 0.45 eV (55%) on average. One reference was measured in supercritical CO₂, and one is our slope through two measured rates. No barrier of a metal precursor, or on a nitride, was checked. As a rough test of energies, one molecule's ligand exchanges in r²SCAN+rVV10 released this share of a whole cycle's measured heat, which includes the film's condensation: 72% for Al₂O₃. These checks, and any counts of repeated searches, are from calculations in our DFT code, another code. On our DFT code's structures for 81 cases, VASP's barriers and energies differed from that code's by a mean 0.016 eV in r²SCAN+rVV10 (1.4% of their mean size), by 0.009 eV or less in HSE06-D3(BJ) and RPBE (under 1%), and by 0.031 eV in rev-vdW-DF2 (3%). In the 38 quickest of 64 cases that were repeated whole, r²SCAN+rVV10's values differed by a median 0.013 eV (1%). But three of those searches ended with another path or site, and had values up to fourfold, or 1.5 eV, apart. RPBE has no dispersion term, so can put a state that dispersion binds, as it does a large adsorbed molecule, far too high. The methods' agreement is therefore also counted without it."], "members": [{"member": "Br", "note": "Only a part of the step has a saddle."}, {"member": "Cl", "r²SCAN+rVV10": 0.7, "HSE06-D3(BJ)": 0.69, "rev-vdW-DF2": 0.69, "RPBE": 0.62}, {"member": "I", "note": "Only a part of the step has a saddle."}, {"member": "Me", "r²SCAN+rVV10": 1.79, "HSE06-D3(BJ)": 1.89, "rev-vdW-DF2": 1.78, "RPBE": 2.51}, {"member": "OMe (monomer)", "note": "Its own record lists a doubt. Its largest rise ends at a product far above its lowest.", "r²SCAN+rVV10": 0.31, "HSE06-D3(BJ)": 0.35, "rev-vdW-DF2": 0.23, "RPBE": 0.33}], "agreement": {"margin": 0.03, "all methods but RPBE": {"on_each_member's_sign": {"agree": 3, "disagree": 0}, "on_each_pair's_order": {"agree": 3, "disagree": 0}}, "all methods": {"on_each_member's_sign": {"agree": 3, "disagree": 0}, "on_each_pair's_order": {"agree": 3, "disagree": 0}}, "HSE06-D3(BJ) against r²SCAN+rVV10": {"on_each_member's_sign": {"agree": 3, "disagree": 0}, "on_each_pair's_order": {"agree": 3, "disagree": 0}, "mean_difference": 0.0433, "mean_absolute_difference_as_percent_of_the_mean_size": 5.4, "mean_absolute_difference_in_changes_between_members_as_percent_of_their_mean_size": 7.4}, "rev-vdW-DF2 against r²SCAN+rVV10": {"on_each_member's_sign": {"agree": 3, "disagree": 0}, "on_each_pair's_order": {"agree": 3, "disagree": 0}, "mean_difference": -0.0333, "mean_absolute_difference_as_percent_of_the_mean_size": 3.6, "mean_absolute_difference_in_changes_between_members_as_percent_of_their_mean_size": 4.7}, "RPBE against r²SCAN+rVV10": {"on_each_member's_sign": {"agree": 3, "disagree": 0}, "on_each_pair's_order": {"agree": 3, "disagree": 0}, "mean_difference": 0.22, "mean_absolute_difference_as_percent_of_the_mean_size": 29.3, "mean_absolute_difference_in_changes_between_members_as_percent_of_their_mean_size": 54.1}}}, {"quantity": "the largest rise on the whole way from the reactants to the products, any desorption included, in eV", "methods_and_checks": ["Plane-wave PAW DFT on slabs in VASP 6.6.1, with no zero-point terms. A learned potential proposed the structures, r²SCAN+rVV10 converged them, and any other method is a single point on those. This sort of step missed our check against measurements. Against 4 measured apparent activation energies, of silanes with silica's OH and of water with Al–CH₃, with zero-point terms added, r²SCAN+rVV10 was off by 0.27 eV on average (31% of their mean size), and too low in 2. On the same structures the error was 0.26 eV (30%) in HSE06-D3(BJ), 0.28 eV (33%) in rev-vdW-DF2, 0.48 eV (56%) in RPBE. Of 5 differences over 0.3 eV between those cases, r²SCAN+rVV10 had the right sign in 3, and was off by 0.45 eV (55%) on average. One reference was measured in supercritical CO₂, and one is our slope through two measured rates. No barrier of a metal precursor, or on a nitride, was checked. As a rough test of energies, one molecule's ligand exchanges in r²SCAN+rVV10 released this share of a whole cycle's measured heat, which includes the film's condensation: 72% for Al₂O₃. These checks, and any counts of repeated searches, are from calculations in our DFT code, another code. On our DFT code's structures for 81 cases, VASP's barriers and energies differed from that code's by a mean 0.016 eV in r²SCAN+rVV10 (1.4% of their mean size), by 0.009 eV or less in HSE06-D3(BJ) and RPBE (under 1%), and by 0.031 eV in rev-vdW-DF2 (3%). In the 38 quickest of 64 cases that were repeated whole, r²SCAN+rVV10's values differed by a median 0.013 eV (1%). But three of those searches ended with another path or site, and had values up to fourfold, or 1.5 eV, apart. RPBE has no dispersion term, so can put a state that dispersion binds, as it does a large adsorbed molecule, far too high. The methods' agreement is therefore also counted without it."], "members": [{"member": "Br", "note": "Its own record lists a doubt. Its largest rise ends at a product far above its lowest.", "r²SCAN+rVV10": 1.28, "HSE06-D3(BJ)": 1.28, "rev-vdW-DF2": 1.31, "RPBE": 1.35}, {"member": "Cl", "r²SCAN+rVV10": 0.81, "HSE06-D3(BJ)": 0.74, "rev-vdW-DF2": 0.81, "RPBE": 1.11}, {"member": "I", "note": "Its own record lists a doubt. Its largest rise ends at a product far above its lowest.", "r²SCAN+rVV10": 0.91, "HSE06-D3(BJ)": 0.96, "rev-vdW-DF2": 0.96, "RPBE": 1.84}, {"member": "Me", "r²SCAN+rVV10": 1.79, "HSE06-D3(BJ)": 1.89, "rev-vdW-DF2": 1.78, "RPBE": 2.82}, {"member": "OMe (monomer)", "note": "Its own record lists a doubt. Its largest rise ends at a product far above its lowest.", "r²SCAN+rVV10": 0.8, "HSE06-D3(BJ)": 0.68, "rev-vdW-DF2": 0.81, "RPBE": 0.33}], "agreement": {"margin": 0.03, "all methods but RPBE": {"on_each_member's_sign": {"agree": 5, "disagree": 0}, "on_each_pair's_order": {"agree": 9, "disagree": 0, "too_close_to_tell": 1}}, "all methods": {"on_each_member's_sign": {"agree": 5, "disagree": 0}, "on_each_pair's_order": {"agree": 8, "disagree": 1, "too_close_to_tell": 1}}, "HSE06-D3(BJ) against r²SCAN+rVV10": {"on_each_member's_sign": {"agree": 5, "disagree": 0}, "on_each_pair's_order": {"agree": 9, "disagree": 0, "too_close_to_tell": 1}, "mean_difference": -0.008, "mean_absolute_difference_as_percent_of_the_mean_size": 6.1, "mean_absolute_difference_in_changes_between_members_as_percent_of_their_mean_size": 22.9}, "rev-vdW-DF2 against r²SCAN+rVV10": {"on_each_member's_sign": {"agree": 5, "disagree": 0}, "on_each_pair's_order": {"agree": 9, "disagree": 0, "too_close_to_tell": 1}, "mean_difference": 0.016, "mean_absolute_difference_as_percent_of_the_mean_size": 1.8, "mean_absolute_difference_in_changes_between_members_as_percent_of_their_mean_size": 6.1}, "RPBE against r²SCAN+rVV10": {"on_each_member's_sign": {"agree": 5, "disagree": 0}, "on_each_pair's_order": {"agree": 8, "disagree": 1, "too_close_to_tell": 1}, "mean_difference": 0.372, "mean_absolute_difference_as_percent_of_the_mean_size": 50.1, "mean_absolute_difference_in_changes_between_members_as_percent_of_their_mean_size": 157.6}}}, {"quantity": "the saddle's energy from the gas, in eV", "methods_and_checks": ["Plane-wave PAW DFT on slabs in VASP 6.6.1, with no zero-point terms. A learned potential proposed the structures, r²SCAN+rVV10 converged them, and any other method is a single point on those. This sort of step missed our check against measurements. Against 4 measured apparent activation energies, of silanes with silica's OH and of water with Al–CH₃, with zero-point terms added, r²SCAN+rVV10 was off by 0.27 eV on average (31% of their mean size), and too low in 2. On the same structures the error was 0.26 eV (30%) in HSE06-D3(BJ), 0.28 eV (33%) in rev-vdW-DF2, 0.48 eV (56%) in RPBE. Of 5 differences over 0.3 eV between those cases, r²SCAN+rVV10 had the right sign in 3, and was off by 0.45 eV (55%) on average. One reference was measured in supercritical CO₂, and one is our slope through two measured rates. No barrier of a metal precursor, or on a nitride, was checked. As a rough test of energies, one molecule's ligand exchanges in r²SCAN+rVV10 released this share of a whole cycle's measured heat, which includes the film's condensation: 72% for Al₂O₃. These checks, and any counts of repeated searches, are from calculations in our DFT code, another code. On our DFT code's structures for 81 cases, VASP's barriers and energies differed from that code's by a mean 0.016 eV in r²SCAN+rVV10 (1.4% of their mean size), by 0.009 eV or less in HSE06-D3(BJ) and RPBE (under 1%), and by 0.031 eV in rev-vdW-DF2 (3%). In the 38 quickest of 64 cases that were repeated whole, r²SCAN+rVV10's values differed by a median 0.013 eV (1%). But three of those searches ended with another path or site, and had values up to fourfold, or 1.5 eV, apart. RPBE has no dispersion term, so can put a state that dispersion binds, as it does a large adsorbed molecule, far too high. The methods' agreement is therefore also counted without it."], "members": [{"member": "Br", "note": "Only a part of the step has a saddle."}, {"member": "Cl", "r²SCAN+rVV10": -0.72, "HSE06-D3(BJ)": -0.81, "rev-vdW-DF2": -0.58, "RPBE": 1.11}, {"member": "I", "note": "Only a part of the step has a saddle."}, {"member": "Me", "r²SCAN+rVV10": 1.28, "HSE06-D3(BJ)": 1.27, "rev-vdW-DF2": 1.33, "RPBE": 2.82}, {"member": "OMe (monomer)", "note": "Its own record lists a doubt. Its largest rise ends at a product far above its lowest.", "r²SCAN+rVV10": -1.79, "HSE06-D3(BJ)": -1.73, "rev-vdW-DF2": -1.65, "RPBE": 0.3}], "agreement": {"margin": 0.03, "all methods but RPBE": {"on_each_member's_sign": {"agree": 3, "disagree": 0}, "on_each_pair's_order": {"agree": 3, "disagree": 0}}, "all methods": {"on_each_member's_sign": {"agree": 1, "disagree": 2}, "on_each_pair's_order": {"agree": 3, "disagree": 0}}, "HSE06-D3(BJ) against r²SCAN+rVV10": {"on_each_member's_sign": {"agree": 3, "disagree": 0}, "on_each_pair's_order": {"agree": 3, "disagree": 0}, "mean_difference": -0.0133, "mean_absolute_difference_as_percent_of_the_mean_size": 4.2, "mean_absolute_difference_in_changes_between_members_as_percent_of_their_mean_size": 4.9}, "rev-vdW-DF2 against r²SCAN+rVV10": {"on_each_member's_sign": {"agree": 3, "disagree": 0}, "on_each_pair's_order": {"agree": 3, "disagree": 0}, "mean_difference": 0.11, "mean_absolute_difference_as_percent_of_the_mean_size": 8.7, "mean_absolute_difference_in_changes_between_members_as_percent_of_their_mean_size": 2.9}, "RPBE against r²SCAN+rVV10": {"on_each_member's_sign": {"agree": 1, "disagree": 2}, "on_each_pair's_order": {"agree": 3, "disagree": 0}, "mean_difference": 1.82, "mean_absolute_difference_as_percent_of_the_mean_size": 144.1, "mean_absolute_difference_in_changes_between_members_as_percent_of_their_mean_size": 17.9}}}, {"quantity": "the adsorption energy, in eV", "methods_and_checks": ["Plane-wave PAW DFT on slabs in VASP 6.6.1, with no zero-point terms. A learned potential proposed the structures, r²SCAN+rVV10 converged them, and any other method is a single point on those. This sort of step missed our check against measurements. Against 4 measured apparent activation energies, of silanes with silica's OH and of water with Al–CH₃, with zero-point terms added, r²SCAN+rVV10 was off by 0.27 eV on average (31% of their mean size), and too low in 2. On the same structures the error was 0.26 eV (30%) in HSE06-D3(BJ), 0.28 eV (33%) in rev-vdW-DF2, 0.48 eV (56%) in RPBE. Of 5 differences over 0.3 eV between those cases, r²SCAN+rVV10 had the right sign in 3, and was off by 0.45 eV (55%) on average. One reference was measured in supercritical CO₂, and one is our slope through two measured rates. No barrier of a metal precursor, or on a nitride, was checked. As a rough test of energies, one molecule's ligand exchanges in r²SCAN+rVV10 released this share of a whole cycle's measured heat, which includes the film's condensation: 72% for Al₂O₃. These checks, and any counts of repeated searches, are from calculations in our DFT code, another code. On our DFT code's structures for 81 cases, VASP's barriers and energies differed from that code's by a mean 0.016 eV in r²SCAN+rVV10 (1.4% of their mean size), by 0.009 eV or less in HSE06-D3(BJ) and RPBE (under 1%), and by 0.031 eV in rev-vdW-DF2 (3%). In the 38 quickest of 64 cases that were repeated whole, r²SCAN+rVV10's values differed by a median 0.013 eV (1%). But three of those searches ended with another path or site, and had values up to fourfold, or 1.5 eV, apart. RPBE has no dispersion term, so can put a state that dispersion binds, as it does a large adsorbed molecule, far too high. The methods' agreement is therefore also counted without it."], "members": [{"member": "Br", "note": "Its own record lists a doubt. Its largest rise ends at a product far above its lowest.", "r²SCAN+rVV10": -1.22, "HSE06-D3(BJ)": -1.43, "rev-vdW-DF2": -1.13, "RPBE": 0.74}, {"member": "Cl", "r²SCAN+rVV10": -1.42, "HSE06-D3(BJ)": -1.5, "rev-vdW-DF2": -1.27, "RPBE": 0.49}, {"member": "I", "note": "Its own record lists a doubt. Its largest rise ends at a product far above its lowest.", "r²SCAN+rVV10": -0.67, "HSE06-D3(BJ)": -0.99, "rev-vdW-DF2": -0.66, "RPBE": 0.24}, {"member": "Me", "r²SCAN+rVV10": -0.52, "HSE06-D3(BJ)": -0.62, "rev-vdW-DF2": -0.45, "RPBE": 0.31}, {"member": "OMe (monomer)", "note": "Its own record lists a doubt. Its largest rise ends at a product far above its lowest.", "r²SCAN+rVV10": -2.1, "HSE06-D3(BJ)": -2.07, "rev-vdW-DF2": -1.88, "RPBE": -0.02}], "agreement": {"margin": 0.03, "all methods but RPBE": {"on_each_member's_sign": {"agree": 5, "disagree": 0}, "on_each_pair's_order": {"agree": 10, "disagree": 0}}, "all methods": {"on_each_member's_sign": {"agree": 0, "disagree": 4, "too_close_to_tell": 1}, "on_each_pair's_order": {"agree": 6, "disagree": 4}}, "HSE06-D3(BJ) against r²SCAN+rVV10": {"on_each_member's_sign": {"agree": 5, "disagree": 0}, "on_each_pair's_order": {"agree": 10, "disagree": 0}, "mean_difference": -0.136, "mean_absolute_difference_as_percent_of_the_mean_size": 12.5, "mean_absolute_difference_in_changes_between_members_as_percent_of_their_mean_size": 21.2}, "rev-vdW-DF2 against r²SCAN+rVV10": {"on_each_member's_sign": {"agree": 5, "disagree": 0}, "on_each_pair's_order": {"agree": 10, "disagree": 0}, "mean_difference": 0.108, "mean_absolute_difference_as_percent_of_the_mean_size": 9.1, "mean_absolute_difference_in_changes_between_members_as_percent_of_their_mean_size": 12.8}, "RPBE against r²SCAN+rVV10": {"on_each_member's_sign": {"agree": 0, "disagree": 4, "too_close_to_tell": 1}, "on_each_pair's_order": {"agree": 6, "disagree": 4}, "mean_difference": 1.54, "mean_absolute_difference_as_percent_of_the_mean_size": 129.7, "mean_absolute_difference_in_changes_between_members_as_percent_of_their_mean_size": 90.8}}}, {"quantity": "the reaction energy, in eV", "methods_and_checks": ["Plane-wave PAW DFT on slabs in VASP 6.6.1, with no zero-point terms. A learned potential proposed the structures, r²SCAN+rVV10 converged them, and any other method is a single point on those. This sort of step missed our check against measurements. Against 4 measured apparent activation energies, of silanes with silica's OH and of water with Al–CH₃, with zero-point terms added, r²SCAN+rVV10 was off by 0.27 eV on average (31% of their mean size), and too low in 2. On the same structures the error was 0.26 eV (30%) in HSE06-D3(BJ), 0.28 eV (33%) in rev-vdW-DF2, 0.48 eV (56%) in RPBE. Of 5 differences over 0.3 eV between those cases, r²SCAN+rVV10 had the right sign in 3, and was off by 0.45 eV (55%) on average. One reference was measured in supercritical CO₂, and one is our slope through two measured rates. No barrier of a metal precursor, or on a nitride, was checked. As a rough test of energies, one molecule's ligand exchanges in r²SCAN+rVV10 released this share of a whole cycle's measured heat, which includes the film's condensation: 72% for Al₂O₃. These checks, and any counts of repeated searches, are from calculations in our DFT code, another code. On our DFT code's structures for 81 cases, VASP's barriers and energies differed from that code's by a mean 0.016 eV in r²SCAN+rVV10 (1.4% of their mean size), by 0.009 eV or less in HSE06-D3(BJ) and RPBE (under 1%), and by 0.031 eV in rev-vdW-DF2 (3%). In the 38 quickest of 64 cases that were repeated whole, r²SCAN+rVV10's values differed by a median 0.013 eV (1%). But three of those searches ended with another path or site, and had values up to fourfold, or 1.5 eV, apart. RPBE has no dispersion term, so can put a state that dispersion binds, as it does a large adsorbed molecule, far too high. The methods' agreement is therefore also counted without it."], "members": [{"member": "Br", "note": "Its own record lists a doubt. Its largest rise ends at a product far above its lowest.", "r²SCAN+rVV10": -0.77, "HSE06-D3(BJ)": -0.96, "rev-vdW-DF2": -0.64, "RPBE": 0.52}, {"member": "Cl", "r²SCAN+rVV10": -1.09, "HSE06-D3(BJ)": -1.22, "rev-vdW-DF2": -0.95, "RPBE": 0.13}, {"member": "I", "note": "Its own record lists a doubt. Its largest rise ends at a product far above its lowest.", "r²SCAN+rVV10": -0.49, "HSE06-D3(BJ)": -0.75, "rev-vdW-DF2": -0.38, "RPBE": 0.9}, {"member": "Me", "r²SCAN+rVV10": -1.03, "HSE06-D3(BJ)": -1.07, "rev-vdW-DF2": -0.92, "RPBE": 0.07}, {"member": "OMe (monomer)", "note": "Its own record lists a doubt. Its largest rise ends at a product far above its lowest.", "r²SCAN+rVV10": -1.97, "HSE06-D3(BJ)": -2.03, "rev-vdW-DF2": -1.69, "RPBE": -0.32}], "agreement": {"margin": 0.03, "all methods but RPBE": {"on_each_member's_sign": {"agree": 5, "disagree": 0}, "on_each_pair's_order": {"agree": 9, "disagree": 0, "too_close_to_tell": 1}}, "all methods": {"on_each_member's_sign": {"agree": 1, "disagree": 4}, "on_each_pair's_order": {"agree": 9, "disagree": 1}}, "HSE06-D3(BJ) against r²SCAN+rVV10": {"on_each_member's_sign": {"agree": 5, "disagree": 0}, "on_each_pair's_order": {"agree": 10, "disagree": 0}, "mean_difference": -0.136, "mean_absolute_difference_as_percent_of_the_mean_size": 12.7, "mean_absolute_difference_in_changes_between_members_as_percent_of_their_mean_size": 17.4}, "rev-vdW-DF2 against r²SCAN+rVV10": {"on_each_member's_sign": {"agree": 5, "disagree": 0}, "on_each_pair's_order": {"agree": 9, "disagree": 0, "too_close_to_tell": 1}, "mean_difference": 0.154, "mean_absolute_difference_as_percent_of_the_mean_size": 14.4, "mean_absolute_difference_in_changes_between_members_as_percent_of_their_mean_size": 11.3}, "RPBE against r²SCAN+rVV10": {"on_each_member's_sign": {"agree": 1, "disagree": 4}, "on_each_pair's_order": {"agree": 9, "disagree": 1}, "mean_difference": 1.33, "mean_absolute_difference_as_percent_of_the_mean_size": 124.3, "mean_absolute_difference_in_changes_between_members_as_percent_of_their_mean_size": 38.7}}}]}